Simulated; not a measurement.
{"formula": "SrGeO4H2", "space_group": "I-42d", "property": "Pockels effect", "method": {"name": "r²SCAN perturbation theory for χ⁽²⁾, the Raman tensors, the Born charges and the vibrations at Γ, in a clamped cell at 0 K and at low optical frequency", "program": "The DFT code, with our own scripts for combining those by Veithen, Gonze and Ghosez's formula", "known_error": "In our tests of χ⁽²⁾, from which the electrons' part follows, on 17 crystals with gaps over 1.5 eV in r²SCAN, a main entry was typically 15% from the one measured with infrared light and at worst 3 times it, in NaNO₂, and small entries were far rougher."}, "notes": ["The electrons' response keeps r²SCAN's own gap, which is about 5.0 eV on its k-mesh, though a mesh can miss the band edges. The electrons' part of r doesn't rest on the vibrations, and is given for its own best directions.", "The groups that contain hydrogen are held in one orientation here. In a real crystal such groups often turn or are disordered, which can average their share of the effect away.", "The remaining notes are on the crystal's structure and ground state.", "A real form can lie above another if it is made at high pressure or temperature. DFT can also misrank two forms, as r²SCAN puts rutile above anatase, and hcp Co above bcc.", "The gap in r²SCAN is typically 20 to 30% too narrow, by our tests."], "caution": "The crystal's structure or ground state is in some doubt; see the notes after the results.", "structure": {"cell": {"a": 7.329, "c": 6.723}, "sites": [["Sr", "4a", 0, 0, 0], ["Ge", "4b", 0, 0, 0.5], ["O", "16e", 0.0871, 0.172, 0.3438], ["H", "8d", 0.6747, 0.25, 0.125]], "relaxed_in": "r²SCAN", "starting_structure": "a calculated one from the Materials Project"}, "values": {"largest_r_pm_per_V": null, "largest_n3r_pm_per_V": null, "largest_n3r_over_the_permittivity_along_the_field_pm_per_V": null, "largest_electrons_part_pm_per_V": 0.31, "refractive_indices_for_light_polarised": {"across c": 1.726, "along c": 1.685}}, "ground_state": {"method": "r²SCAN", "program": "dft", "energy_above_hull_meV_per_atom": 16, "magnetic_order": "none"}, "notes_on_the_results": {"notes": ["No r is given. A vibration at Γ is imaginary, at 791i cm⁻¹, so in r²SCAN the crystal would distort, unless zero-point motion or heat holds it. The ions' response is given only at a minimum. That vibration's kinetic energy is 80% H and 12% O. Moving the atoms along the vibration at 791i cm⁻¹ would lower the space group to Cc or C2, or further, depending on how its components are combined.", "The remaining notes are on the crystal's structure and ground state.", "The crystal lies 16 meV per atom above another structure of this formula, one from our own calculations in space group Cc."]}, "run_times": {"this_property": ["r²SCAN DFPT Raman tensors and χ⁽²⁾ with their ground state (16 atoms, 3×3×3 k-mesh, further k-points of its own for the field's response): 32 s on 16 vCPUs (AMD EPYC).", "r²SCAN DFPT Γ-point phonons, permittivity and Born charges with their ground state (16 atoms, 4×4×4 k-mesh, further k-points of its own for the field's response): 25 s on 16 vCPUs (AMD EPYC).", "Together these used 15 vCPU-minutes."]}}